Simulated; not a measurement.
{"material": "amorphous SiO₂/largely crystalline HfO₂ with an oxide layer of 75% V and 25% Ta", "family": "dipole layers between amorphous silica and largely crystalline hafnia", "design": {"dopant": "Ta", "codopant": "V", "share": 75}, "added_cations_1e14_per_cm2": {"Ta": 1.81, "V": 5.44}, "method": "Learned potentials made this structure. NEP89 quenched the two films, and PET-MAD relaxed them, and then, with every mass set to 25 u, melted the middle of the stack at 5000 K, held it at 3200 K for 4.5 ps, cooled it to 1400 K in 9 ps and then to 100 K, and relaxed it. r²SCAN at 500 eV (PAW, Γ point, dipole correction) then relaxed it for up to 12 steps, towards 0.12 eV/Å. Atoms tagged 0 stayed where the potentials put them, and those tagged 2 moved as one body. The undoped stacks' and crystalline oxides' values were calculated beforehand in the DFT code, with the same PAW files. A threshold shift is the vacuum step of a blank, which is the same stack with a layer of HfO₂, less this stack's.", "check_against_measurements": "This method missed its check: for six elements, differences between mean shifts were 0.32 V off, where 0.25 was allowed and predicting no change gives 0.44. That supports a large change's direction, and not its size. The other quantities are unchecked. No measured shift was compared for V.", "limits": "There is no silicon channel, gate metal or fixed charge, and the layer was put at the interface by hand. The potentials have no explicit long-range electrostatics. PET-MAD's energies favour large dipoles more than r²SCAN's do, so it probably exaggerates differences between layers. The slab's free faces can set its gap. The melt's height is fixed by an assumed volume for each oxide, which the added thickness mostly repeats.", "note": "This is one small glass. Its step scatters from glass to glass by 0.6 to 1.2 V, depending on the layer, so only the mean of many is a prediction. A state's shares are as the DFT code divides it among the atoms, and another division would give other shares.", "zero_of_the_shifts": "The blank only adds HfO₂ to HfO₂, which should shift nothing, yet its vacuum step lies 0.26 ± 0.05 V from that of the stack with no layer, for an unknown cause. So the zero of these shifts is unsure by about that much, and those from the blank were mostly more negative than the measured ones.", "threshold_shift_of_all_cells_V": {"mean": -0.383, "standard_error": 0.068, "cells": 124, "mean_from_the_stack_with_no_layer": -0.123}, "r2SCAN": {"vacuum_step_hafnia_less_silica_eV": -0.918, "slab_gap_eV": 2.19, "highest_filled_state_shares": {"Si": 0.0, "O": 0.95, "Hf": 0.05, "V": 0.0, "Ta": 0.0}, "lowest_empty_state_shares": {"Si": 0.02, "O": 0.28, "Hf": 0.0, "V": 0.69, "Ta": 0.01}, "threshold_shift_V": -0.591, "largest_force_left_eV_per_angstrom": 0.068, "dopants": {"Ta": {"effective_coordination_number": 5.39, "oxygen_bond_angstrom": 1.959, "share_of_its_oxygens_on_Si": 0.33, "share_of_its_oxygens_on_Hf": 0.42}, "V": {"effective_coordination_number": 4.01, "oxygen_bond_angstrom": 1.729, "share_of_its_oxygens_on_Si": 0.27, "share_of_its_oxygens_on_Hf": 0.58}}, "Si_O_Si_bridges": 42, "oxygens_on_one_Si": 12, "O_O_bonds": 0}, "structure_from_the_learned_potentials": {"cell_angstrom": [10.5, 10.5, 30.0], "elements": "Si O O O O O O Si O Si O O Si O Si Si O O O O O O O Si O Si Si Si O Si O O Si O Si O O O Si Si O O O O O O Si Si O O O O O O Si Si O O O O O Si Si O O O O Si O Si O Si O Hf Hf O Hf Hf Hf O O Hf Hf O O Hf Hf O Hf O O O O O O O Hf O Hf Hf O O O Hf O O O O O O Hf O O Hf O O O Hf O O O Hf O O O Hf O Hf O O O O O O O Hf Hf O Hf Hf O O O O V O V O O O O O O Ta O O O O V Ta O O O O V O O O O O V V", "tags": "0001010101010001011001101010100111000001011010011110001100101100101111101222212122212212112121222111122122112211111112222221122111212121122121111111111111111111111111111111", "positions_angstrom": [[4.192, 7.309, 6.301], [10.113, 2.678, 6.977], [5.676, 0.878, 5.179], [4.334, 4.7, 12.138], [7.445, 2.252, 6.685], [4.712, 5.98, 9.848], [2.158, 2.069, 6.456], [5.649, 9.029, 11.817], [2.629, 6.923, 6.074], [0.276, 1.685, 14.423], [1.363, 6.406, 8.402], [0.856, 7.36, 10.746], [7.486, 5.762, 8.636], [6.693, 7.176, 8.523], [5.198, 10.013, 5.998], [8.673, 0.279, 9.812], [8.448, 8.192, 6.435], [7.627, 5.148, 10.108], [10.064, 10.361, 10.543], [10.499, 6.681, 6.034], [5.989, 3.708, 5.312], [3.615, 2.799, 10.562], [10.211, 5.071, 10.245], [3.377, 1.341, 7.252], [1.3, 1.734, 10.84], [1.363, 6.176, 6.774], [8.2, 7.727, 12.818], [5.959, 2.256, 6.062], [3.381, 1.158, 16.932], [1.162, 3.162, 7.138], [6.44, 9.789, 7.02], [2.274, 5.169, 10.548], [1.014, 5.937, 9.901], [7.239, 8.727, 12.003], [8.837, 1.728, 7.282], [5.156, 6.067, 5.942], [8.263, 9.516, 8.838], [6.666, 4.734, 7.682], [5.213, 7.354, 9.139], [9.022, 4.241, 13.97], [4.788, 8.552, 5.395], [8.749, 4.238, 12.348], [5.972, 2.672, 11.67], [4.737, 2.256, 7.162], [7.73, 0.747, 11.001], [1.644, 3.34, 8.693], [6.424, 5.077, 6.088], [6.62, 1.233, 12.031], [5.428, 0.133, 11.854], [1.797, 1.967, 14.881], [9.417, 2.516, 17.916], [8.926, 6.031, 7.952], [8.643, 1.626, 8.89], [3.774, 10.405, 6.668], [4.425, 3.072, 11.953], [8.869, 5.278, 11.142], [4.245, 7.67, 7.899], [7.83, 5.786, 5.587], [5.211, 8.47, 10.338], [1.404, 4.589, 6.451], [9.506, 5.689, 14.489], [0.672, 0.445, 11.567], [8.938, 6.659, 6.442], [8.978, 0.225, 6.67], [9.546, 4.639, 19.275], [2.813, 1.052, 8.749], [7.214, 6.871, 13.827], [2.342, 2.263, 9.74], [10.159, 3.143, 14.221], [3.7, 5.707, 11.072], [7.278, 1.292, 13.512], [8.029, 9.513, 7.228], [7.523, 1.514, 16.318], [9.487, 1.504, 24.394], [4.239, 9.337, 23.293], [0.74, 7.898, 24.817], [5.988, 1.502, 24.394], [5.39, 4.517, 17.253], [9.487, 6.753, 24.393], [4.175, 9.449, 21.225], [2.489, 8.22, 23.0], [7.737, 9.34, 23.296], [2.489, 6.75, 24.39], [0.545, 7.013, 20.673], [0.735, 5.457, 24.76], [0.738, 4.086, 23.291], [9.395, 5.914, 20.791], [7.733, 5.46, 24.766], [0.703, 3.349, 19.427], [5.695, 9.206, 19.08], [7.739, 2.652, 24.82], [4.423, 1.342, 20.532], [5.988, 2.972, 23.005], [7.614, 6.743, 20.47], [7.739, 7.901, 24.821], [4.238, 7.898, 24.819], [7.737, 4.09, 23.294], [1.193, 4.133, 17.559], [4.237, 7.956, 18.788], [5.993, 10.398, 20.608], [7.77, 9.532, 21.201], [2.488, 2.97, 22.999], [4.236, 2.649, 24.819], [2.301, 9.944, 16.936], [7.733, 0.21, 24.769], [9.476, 0.25, 22.809], [7.737, 4.24, 21.192], [4.148, 6.771, 20.615], [0.741, 2.648, 24.818], [2.484, 0.246, 22.808], [2.569, 0.058, 20.632], [2.565, 4.308, 19.691], [4.62, 4.011, 21.069], [2.235, 6.009, 20.722], [1.222, 6.268, 15.917], [0.765, 8.882, 16.046], [9.154, 10.349, 18.506], [0.739, 9.336, 23.292], [9.487, 8.224, 23.005], [5.983, 0.249, 22.809], [0.735, 0.207, 24.762], [4.238, 4.087, 23.292], [2.485, 5.496, 22.807], [7.345, 1.325, 20.071], [0.915, 0.823, 17.773], [5.988, 6.75, 24.393], [5.982, 5.499, 22.807], [6.016, 5.618, 20.408], [9.87, 2.07, 20.382], [0.684, 9.896, 21.065], [4.239, 0.207, 24.764], [2.34, 6.622, 18.537], [5.989, 8.223, 23.005], [4.465, 3.038, 18.453], [9.476, 5.5, 22.808], [8.114, 3.087, 19.571], [9.343, 0.152, 20.579], [9.488, 2.974, 23.005], [2.488, 1.5, 24.392], [4.798, 9.161, 15.025], [4.238, 5.456, 24.763], [6.376, 8.224, 15.956], [5.264, 6.207, 18.462], [3.822, 8.512, 16.774], [7.411, 6.96, 15.574], [3.914, 2.338, 13.282], [3.808, 2.912, 19.95], [2.7, 9.462, 18.926], [2.136, 1.937, 19.994], [6.786, 5.544, 16.214], [9.961, 0.846, 15.564], [5.221, 2.944, 15.71], [4.91, 8.501, 13.168], [10.44, 7.501, 15.118], [8.885, 6.779, 11.717], [6.645, 4.215, 18.854], [3.589, 5.085, 16.569], [1.273, 7.565, 13.494], [1.822, 8.019, 12.002], [3.667, 1.595, 15.129], [0.681, 4.44, 21.205], [0.168, 0.835, 13.036], [3.028, 10.175, 14.907], [9.329, 8.409, 13.745], [2.064, 5.523, 17.198], [1.802, 9.742, 11.758], [5.384, 0.54, 14.979], [8.906, 7.452, 16.311], [3.296, 7.158, 11.736], [7.658, 3.625, 14.657], [9.8, 0.953, 17.35], [6.777, 2.118, 15.047]]}, "structure_after_r2SCAN": {"cell_angstrom": [10.5, 10.5, 30.0], "elements": "Si O O O O O O Si O Si O O Si O Si Si O O O O O O O Si O Si Si Si O Si O O Si O Si O O O Si Si O O O O O O Si Si O O O O O O Si Si O O O O O Si Si O O O O Si O Si O Si O Hf Hf O Hf Hf Hf O O Hf Hf O O Hf Hf O Hf O O O O O O O Hf O Hf Hf O O O Hf O O O O O O Hf O O Hf O O O Hf O O O Hf O O O Hf O Hf O O O O O O O Hf Hf O Hf Hf O O O O V O V O O O O O O Ta O O O O V Ta O O O O V O O O O O V V", "tags": "0001010101010001011001101010100111000001011010011110001100101100101111101222212122212212112121222111122122112211111112222221122111212121122121111111111111111111111111111111", "positions_angstrom": [[4.192, 7.309, 6.301], [10.113, 2.678, 6.977], [5.676, 0.878, 5.179], [4.316, 4.684, 12.158], [7.445, 2.252, 6.685], [4.713, 6.012, 9.906], [2.158, 2.069, 6.456], [5.592, 9.048, 11.744], [2.629, 6.923, 6.074], [0.186, 1.727, 14.305], [1.363, 6.406, 8.402], [0.858, 7.382, 10.696], [7.486, 5.762, 8.636], [6.693, 7.176, 8.523], [5.198, 10.013, 5.998], [8.68, 0.278, 9.801], [8.448, 8.192, 6.435], [7.623, 5.138, 10.097], [10.108, 10.384, 10.457], [10.499, 6.681, 6.034], [5.989, 3.708, 5.312], [3.675, 2.826, 10.489], [10.216, 5.057, 10.262], [3.377, 1.341, 7.252], [1.345, 1.778, 10.84], [1.363, 6.176, 6.774], [8.028, 7.634, 12.74], [5.959, 2.256, 6.062], [3.285, 1.091, 16.807], [1.162, 3.162, 7.138], [6.44, 9.789, 7.02], [2.275, 5.172, 10.539], [1.01, 5.934, 9.899], [7.172, 8.686, 11.878], [8.837, 1.728, 7.282], [5.156, 6.067, 5.942], [8.263, 9.516, 8.838], [6.666, 4.734, 7.682], [5.213, 7.354, 9.139], [8.895, 4.188, 13.961], [4.788, 8.552, 5.395], [8.663, 4.227, 12.336], [5.992, 2.675, 11.701], [4.737, 2.256, 7.162], [7.759, 0.741, 11.004], [1.644, 3.34, 8.693], [6.424, 5.077, 6.088], [6.615, 1.211, 12.006], [5.406, 0.152, 11.756], [1.706, 1.907, 14.803], [9.213, 2.44, 17.712], [8.926, 6.031, 7.952], [8.643, 1.626, 8.89], [3.774, 10.405, 6.668], [4.433, 3.07, 11.914], [8.857, 5.263, 11.137], [4.245, 7.67, 7.899], [7.83, 5.786, 5.587], [5.126, 8.514, 10.275], [1.404, 4.589, 6.451], [9.164, 5.67, 14.547], [0.687, 0.474, 11.503], [8.938, 6.659, 6.442], [8.978, 0.225, 6.67], [9.256, 4.52, 19.057], [2.813, 1.052, 8.749], [7.008, 6.691, 13.602], [2.375, 2.282, 9.724], [10.179, 3.239, 14.139], [3.681, 5.715, 11.114], [7.238, 1.174, 13.499], [8.029, 9.513, 7.228], [7.366, 1.326, 16.343], [9.188, 1.336, 24.144], [3.941, 9.17, 23.043], [0.442, 7.731, 24.567], [5.689, 1.334, 24.144], [5.173, 4.479, 17.069], [9.188, 6.586, 24.143], [3.885, 9.284, 20.94], [2.19, 8.053, 22.75], [7.438, 9.172, 23.046], [2.19, 6.582, 24.14], [0.301, 6.858, 20.454], [0.436, 5.29, 24.51], [0.44, 3.919, 23.041], [9.136, 5.79, 20.558], [7.434, 5.292, 24.516], [0.402, 3.204, 19.128], [5.474, 9.121, 18.823], [7.44, 2.485, 24.57], [4.124, 1.214, 20.281], [5.69, 2.805, 22.755], [7.34, 6.61, 20.281], [7.441, 7.734, 24.571], [3.939, 7.731, 24.569], [7.438, 3.922, 23.044], [0.801, 4.133, 17.279], [3.986, 7.89, 18.697], [5.725, 10.292, 20.362], [7.484, 9.406, 20.953], [2.19, 2.802, 22.749], [3.937, 2.482, 24.569], [2.173, 9.91, 16.768], [7.435, 0.043, 24.519], [9.178, 0.083, 22.559], [7.434, 4.086, 20.958], [3.882, 6.607, 20.424], [0.442, 2.481, 24.568], [2.185, 0.078, 22.558], [2.277, -0.043, 20.414], [2.27, 4.181, 19.309], [4.263, 3.892, 20.84], [1.966, 5.814, 20.474], [1.114, 6.287, 15.696], [0.548, 8.944, 15.969], [8.994, 10.242, 18.268], [0.44, 9.169, 23.042], [9.188, 8.057, 22.755], [5.685, 0.082, 22.559], [0.436, 0.04, 24.511], [3.939, 3.92, 23.042], [2.186, 5.328, 22.557], [7.074, 1.196, 19.821], [0.75, 0.843, 17.541], [5.69, 6.583, 24.143], [5.684, 5.331, 22.557], [5.758, 5.487, 20.213], [9.583, 1.951, 20.16], [0.395, 9.77, 20.816], [3.94, 0.04, 24.514], [2.099, 6.529, 18.329], [5.69, 8.056, 22.755], [4.252, 2.952, 18.247], [9.177, 5.332, 22.558], [7.841, 2.962, 19.345], [9.061, 0.03, 20.339], [9.189, 2.807, 22.755], [2.19, 1.333, 24.142], [4.746, 9.072, 14.967], [3.939, 5.289, 24.513], [6.369, 8.111, 15.707], [5.01, 6.139, 18.256], [3.671, 8.444, 16.635], [7.383, 6.789, 15.37], [3.839, 2.275, 13.173], [3.514, 2.792, 19.695], [2.424, 9.362, 18.718], [1.852, 1.834, 19.781], [6.62, 5.466, 16.028], [9.771, 0.883, 15.354], [5.148, 2.847, 15.583], [4.86, 8.516, 13.084], [10.245, 7.519, 15.132], [8.895, 6.774, 11.692], [6.393, 4.123, 18.639], [3.323, 4.879, 16.388], [1.014, 7.653, 13.399], [1.758, 8.05, 11.989], [3.576, 1.506, 14.997], [0.429, 4.278, 20.94], [0.083, 0.885, 12.919], [2.953, 10.115, 14.751], [9.006, 8.325, 13.829], [1.829, 5.426, 17.005], [1.808, 9.775, 11.716], [5.313, 0.452, 14.912], [8.793, 7.319, 16.35], [3.213, 7.114, 11.845], [7.633, 3.44, 14.682], [9.619, 0.885, 17.139], [6.69, 1.958, 15.036]]}, "run_times": ["melt and quench of 2 cells with the learned potential PET-MAD, 64 runs (172 atoms): 4,335 to 5,712 s each on 4 vCPUs (AMD EPYC).", "r²SCAN relaxation, 128 runs (172 atoms): 114 to 1,247 s each on 16 vCPUs (AMD EPYC, Intel Xeon).", "HSE06 single point, 4 runs (172 atoms): 740 to 2,369 s each on 16 vCPUs (AMD EPYC, Intel Xeon)."]}